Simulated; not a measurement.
{"formula": "KAgLa2Br8", "space_group": "P2/m", "property": "orbital make-up of the electronic states", "method": {"name": "r²SCAN+rVV10, with Löwdin's projections of the states", "program": "our DFT code", "known_error": "In our tests on 61 crystals, our DFT code and VASP agreed within 0.05 eV on a centre and 1 point on a share nine times in ten, but another choice of orbitals often changes a share by 10 to 60% of itself, and typically moves a centre by 0.1 eV, or by 0.3 for an early metal's d and 0.7 for a metal's p."}, "notes": ["Our DFT code projects the states on free atoms' orbitals, made orthogonal by Löwdin's method, and our own script averages over energy, so counts and shares are approximate.", "A shell's centre is the mean energy of the middle 80% of its filled states, over all its element's atoms, and its marks are the means around their 10% and 90% points. Its count includes its share of the bonds, so a formally empty shell has one too.", "Energies are from the valence-band top, and states are counted down to −12 eV, or −17 for K 3p, La 5d and Br 4p. A shell may have gaps between its marks, so its centre is a mean and needn't be a level. Weight in a distant band can pull a mark far out, and the centre too.", "The shares of the highest filled and the lowest empty state are means over any states that are degenerate with them. Those within 0.3 eV can differ, since a flatter band nearby can outweigh that state.", "The rest of the states lies in shells that aren't named, such as most elements' outer s, or in no orbital, as between the atoms. Most metals' empty p shells aren't projected on, so their neighbours' counts and shares take in part of that weight.", "The d shell of La is wide enough to take in part of the neighbours' states, so its weight in the filled states can be too high.", "The f shell of La is empty in the free atom, so its count is mixed in from other states, and its weight in the filled states depends much on the projection.", "r²SCAN puts the empty f levels of La too low, so their share of the lowest empty states can be too high.", "These states are calculated without spin–orbit coupling, which would split Br 4p.", "The remaining notes are on the crystal's structure and ground state.", "r²SCAN+rVV10 puts Cu's and Ag's filled d levels too high, so such a compound's gap is typically 1 to 2 eV too narrow, and can close."], "values": {"filled_shells": {"K 3p": {"electrons_per_atom": 6.0, "centre_eV": -12.48, "lower_mark_eV": -12.7, "upper_mark_eV": -12.4}, "Ag 4d": {"electrons_per_atom": 9.9, "centre_eV": -1.95, "lower_mark_eV": -3.2, "upper_mark_eV": -0.5}, "La 5d": {"electrons_per_atom": 1.6, "centre_eV": null, "lower_mark_eV": null, "upper_mark_eV": -1.5}, "La 4f": {"electrons_per_atom": 0.2, "centre_eV": -1.74, "lower_mark_eV": -2.7, "upper_mark_eV": -0.7}, "Br 4p": {"electrons_per_atom": 5.5, "centre_eV": -2.16, "lower_mark_eV": -3.3, "upper_mark_eV": -1.1}}, "shares_within_0.3_eV_of_the_valence_band_top_percent": {"Br 4p": 52, "Ag 4d": 41, "La 5d": 3, "La 4f": 1, "the rest": 3}, "shares_within_0.3_eV_of_the_conduction_band_bottom_percent": {"La 4f": 89, "La 5d": 8, "Br 4p": 1, "the rest": 2}, "shares_of_the_highest_filled_state_percent": {"Br 4p": 55, "Ag 4d": 39, "La 5d": 3, "La 4f": 2, "the rest": 2}, "shares_of_the_lowest_empty_state_percent": {"La 5d": 54, "La 4f": 30, "Br 4p": 4, "the rest": 12}}, "structure": {"cell": {"a": 6.761, "b": 9.046, "c": 6.958, "beta": 93.05}, "sites": [["K", "1a", 0, 0, 0], ["Ag", "1b", 0, 0.5, 0], ["La", "2l", 0.5, 0.2574, 0.5], ["Br", "2m", 0.2628, 0, 0.6307], ["Br", "2n", 0.2545, 0.5, 0.6504], ["Br", "4o", 0.2517, 0.2767, 0.1506]], "relaxed_in": "r²SCAN+rVV10", "starting_structure": "a calculated one from the Alexandria database"}, "ground_state": {"method": "r²SCAN+rVV10", "program": "our DFT code", "energy_above_hull_meV_per_atom": 109, "magnetic_order": "none"}, "notes_on_the_results": {"notes": ["Part of La 5d lies far down, among the s bands, which pull its lower mark down to −13.7 eV, and can pull its centre too, which comes out at −3.71 eV, so neither is given as a value.", "The highest energy at which K 3p holds most of the states is −12.40 eV, and the next band begins 8.65 eV above that."]}, "run_times": {"this_property": ["Our DFT code, r²SCAN+rVV10 single point with density of states (12 atoms, 48 k-points, 384-point k-mesh for the density of states): 61 s on 16 vCPUs (Intel Xeon)."]}}